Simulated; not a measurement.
{"fragment": "CH3CH(CH3)CH3", "formula": "C4H10", "face": "RuAl(110)", "about": "Part of a network of reactions for the thermal atomic layer deposition of RuAl on itself. The slab was cut from the crystal at rev-vdW-DF2's lattice (a = 2.993 Å), and is 6.3 Å thick, with its lowest 50% of atoms held and Al and Ru outermost. In rev-vdW-DF2 its surface energy is 42% above that of the lowest face that was tried, (100), at chemical potentials midway between those of the film's equilibria with its two neighbouring solids. In rev-vdW-DF2's tests of this slab with Cl, CO and an adatom, a finer k-mesh than the energies' moved an energy of adsorption by up to 0.007 eV (0.4%), a wider cell (where the site was the same) by 0.01 eV (0.6%), and more held layers by 0.05 eV (2.7%), where the percentages are of those energies' mean size. The clean slab has no moment in rev-vdW-DF2, but r²SCAN+rVV10 has a magnetic state that is 1 meV an atom lower, which isn't used.", "method": "Plane-wave PAW DFT. rev-vdW-DF2 made the structures and vibrations, from starts that learned potentials proposed, and r²SCAN+rVV10, optB88-vdW and RPBE are single points on those structures. optB88-vdW is close kin to rev-vdW-DF2, so their agreement shows little, and RPBE has no dispersion, so it binds large fragments too weakly. A star marks what is adsorbed. Each fragment is alone in its cell on a clean face, where a film that grows is crowded and rough. Energies are electronic, with no zero-point energy unless they say so. The slab is Al32Ru32, with its lowest 32 atoms held, in a cell of 1.01 nm² by 25 Å, with a dipole correction. Its k-mesh is 2×2 shifted for structures and 3×3 for energies, which are extrapolated from a Gaussian smearing of 0.2 eV. Each energy had a search for lower electronic states. rev-vdW-DF2's also tested for a magnet, and the other methods have spin only where it found one. Free molecules and solids were relaxed in rev-vdW-DF2 too, in cells and meshes of their own, and each method has one cutoff for them and the slab. Atoms count as bonded within 1.22 times the sum of their covalent radii plus 0.1 Å, and hollows of different stacking aren't told apart. Wavenumbers are with the slab held still, so by the reduced mass the stretch of a bond to one of its atoms is too low, by up to about half where that atom is much the lighter.", "search": "The learned potential PET-MAD relaxed 112 starts, which were made by docking it at random sites. It then tried 64 changes to the lowest. Another learned potential relaxed 144 more starts. DFT relaxed 5 of the proposed structures.", "known_errors": ["Against 9 binding energies of H, O and small molecules on Ru, Rh and Ir, derived from measurements, the mean absolute error was 0.33 eV (29% of the mean size) in rev-vdW-DF2, 0.49 (43%) in r²SCAN+rVV10, 0.33 (29%) in optB88-vdW and 0.29 (25%) in RPBE. In rev-vdW-DF2, all of them were too strong. RPBE's error is mostly that of NH₃ and two alkanes, which it binds too weakly or not at all. In rev-vdW-DF2, 7 differences between them of over 0.2 eV (0.61 on average) were 25% off, and 100% had the right sign. So rev-vdW-DF2 missed our pass mark (0.2 eV and 25%, with differences under 50% off and 85% right in sign). Trends between faces are barely tested. No measured case had a halogen, a precursor or a large ligand, or was on Mo or a compound.", "A random 75 early fragments were searched again, about three times as hard and from another seed. In rev-vdW-DF2 that found a state over 0.1 eV lower (3% of a mean formation energy) in 6 of them, by at most 0.8 eV. The larger ones among them had had about 50 to 65 starts on PET-MAD, where later ones have 112."], "adsorption_energy_eV": {"reaction": "CH3CH(CH3)CH3(g) → CH3CH(CH3)CH3*", "rev-vdW-DF2": -0.58, "r²SCAN+rVV10": -0.65, "optB88-vdW": -0.65, "RPBE": 0.15, "range": "0.80 eV, 158% of their mean size (0.07 eV without RPBE)", "signs": "differ, but only by RPBE's"}, "formation_energy_eV": {"reaction": "4 CH4(g) → CH3CH(CH3)CH3* + 3 H2(g)", "rev-vdW-DF2": 1.31, "r²SCAN+rVV10": 1.5, "optB88-vdW": 1.25, "RPBE": 2.52, "range": "1.27 eV, 77% of their mean size (0.25 eV without RPBE)", "signs": "agree"}, "desorption": {"about": "Whole, by detailed balance with an ideal gas, assuming that every collision sticks with no barrier, on 15 sites a nm². It may react sooner. The adsorbate's atoms vibrate harmonically on a rigid slab, with imaginary modes and those under 50 cm⁻¹ raised to that, which understates the entropy of what is loosely bound.", "°C": [200, 300, 400], "rev-vdW-DF2_zero_point_change_on_adsorbing_eV": -0.03, "free_energy_of_adsorption_at_10_Pa_eV": {"rev-vdW-DF2": [0.53, 0.75, 0.98], "r²SCAN+rVV10": [0.46, 0.68, 0.91], "optB88-vdW": [0.45, 0.68, 0.9]}, "log10_rate_constant_per_s": {"rev-vdW-DF2": [9.6, 10.6, 11.3], "r²SCAN+rVV10": [8.9, 10.0, 10.7], "optB88-vdW": [8.9, 10.0, 10.7], "range": [0.7, 0.6, 0.6]}, "unbound_at_this_structure_or_too_weakly_bound_for_a_rate_in": ["RPBE"]}, "in_rev-vdW-DF2": {"bonded": "no bond to the slab", "bonds_to_the_slab_Å": "none, and the nearest contact is 2.02 Å", "own_bonds_Å": {"C1–C5": 1.52, "C5–H6": 1.15, "C5–C7": 1.52, "C5–C11": 1.52}, "bader_charge_e": -0.01, "bader_charges_e": {"C1": 0.02, "C5": 0.08, "C7": 0.02, "C11": 0.02}, "work_function_eV": {"clean": 4.91, "with_it": 4.5}, "largest_move_of_a_slab_atom_Å": 0.04, "wavenumbers_cm-1": "9 27 31 98 103 114 232 267 273 359 362 445 788 865 867 929 948 950 1104 1107 1160 1232 1234 1345 1346 1373 1417 1423 1424 1442 1445 1454 2452 2915 2918 2922 2980 2983 2988 2990 2993 2993", "structure_Å": "C1 0.00 0.00 3.58; H2 0.05 0.08 4.68; H3 0.87 -0.59 3.25; H4 0.09 1.01 3.16; C5 -1.31 -0.66 3.17; H6 -1.32 -0.68 2.02; C7 -2.52 0.16 3.60; H8 -3.46 -0.30 3.25; H9 -2.56 0.21 4.70; H10 -2.48 1.19 3.21; C11 -1.40 -2.11 3.63; H12 -2.32 -2.59 3.26; H13 -1.42 -2.15 4.74; H14 -0.54 -2.70 3.29"}, "run_times": ["a search for a fragment's poses with the learned potential PET-MAD (78 atoms): 324 s on 16 vCPUs (Intel Xeon).", "relaxations with a learned potential, and not DFT (78 atoms): 23 s on one shared H100.", "rev-vdW-DF2 relaxation of a slab, 6 runs (64 to 78 atoms): 22 to 466 s each on 16 vCPUs (AMD EPYC, Intel Xeon).", "rev-vdW-DF2 single point on a slab, with a search for lower electronic states, 3 runs (64 to 78 atoms): 15 to 615 s each on 16 vCPUs (AMD EPYC, Intel Xeon).", "r²SCAN+rVV10 single point on a slab, with a search for lower electronic states, 2 runs (64 to 78 atoms): 192 to 202 s each on 16 vCPUs (AMD EPYC, Intel Xeon).", "optB88-vdW single point on a slab, with a search for lower electronic states, 2 runs (64 to 78 atoms): 29 to 61 s each on 16 vCPUs (AMD EPYC, Intel Xeon).", "RPBE single point on a slab, with a search for lower electronic states, 2 runs (64 to 78 atoms): 24 to 55 s each on 16 vCPUs (AMD EPYC, Intel Xeon).", "rev-vdW-DF2 force constants of an adsorbate by finite differences in the DFT code, 3 runs (78 atoms): 392 to 713 s each on 16 vCPUs (AMD EPYC, Intel Xeon)."]}